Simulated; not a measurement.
{"formula": "Ba0.095Pb0.905TiO3", "space_group": "P4mm", "property": "random alloy", "of": {"alloy": "Ba1-xPbxTiO3", "x": 0.905}, "method": {"name": "r²SCAN on a special quasirandom cell of 105 atoms, at 0 K and without the entropy of mixing; the gap is HSE06's without spin–orbit coupling, self-consistent on one k-point, plus what a dense mesh adds in the end members, and with degenerate band edges averaged", "program": "The DFT code, and icet 4.0 for the arrangement", "known_error": "In our tests on 25 oxides of early transition metals to which it gave 2 to 4 eV, HSE06 missed the measured gap, mostly an edge of absorption, by 0.4 eV on average, and was usually too wide."}, "notes": ["The gap with spin–orbit coupling is HSE06's, less the 0.02 eV that the coupling takes from the end members' gaps in r²SCAN, in proportion.", "In our tests two codes' mixing energies differed by up to 1.3 meV per atom, which here would be 0.08 eV in the interaction parameter.", "The cell holds only 2 Ba atoms, so it is a rough stand-in for a random alloy, above all for the bowing.", "The distances are means over each shared site's 8 nearest atoms.", "Our list of phases has no other structure of this formula, so none was compared."], "caution": "Some of these results are doubtful; see the notes after them.", "values": {"band_gap_eV": 3.13, "band_gap_with_spin_orbit_eV": 3.11, "gap_type": "indirect", "valence_top_at": "X", "conduction_bottom_at": "Γ", "least_direct_gap_at_the_points_calculated_eV": 4.09, "gaps_to_the_conduction_edge_at_other_points_eV": {"Z": 3.13}, "bowing_at_this_x_eV": 0.9, "end_members_gaps_in_this_structure_eV": {"BaTiO3": 3.31, "PbTiO3": 3.06}, "mixing_energy_meV_per_atom": 1.3, "interaction_parameter_eV_per_shared_site": 0.073, "formation_energy_eV_per_atom": -2.625, "density_g_per_cm3": 7.45, "volume_Å3_per_atom": 13.21, "volume_above_vegards_law_percent": -0.1, "mean_nearest_neighbour_distances_Å": {"Ba–O": 2.76, "Pb–O": 2.65}}, "structure": {"cell": {"a": 3.858, "c": 4.437}, "sites": [[{"Ba": 0.095, "Pb": 0.905}, "1a", 0, 0, 0], ["Ti", "1b", 0.5, 0.5, 0.5429], ["O", "1b", 0.5, 0.5, 0.1494], ["O", "2c", 0.5, 0, 0.6398]], "relaxed_in": "r²SCAN", "starting_structure": "one between the relaxed BaTiO3 and PbTiO3, both begun in the structure of BaTiO3, which is a measured one from the Crystallography Open Database"}, "ground_state": {"method": "r²SCAN", "program": "dft", "energy_above_hull_meV_per_atom": 1}, "notes_on_the_results": {"notes": ["The bowing is of the gap from X to Γ, which is 4.54 eV in BaTiO3 and 3.07 in PbTiO3.", "By a learned potential, BaTiO3 would distort in this structure and gain 3 meV per atom. Its energy and volume leave that out, while the alloy's cell was free to distort, so the mixing energy may be too low, and the departure from Vegard's law may be the distortion's.", "The structure is the supercell's average, in BaTiO3's symmetry, and the atoms lie up to 0.32 Å from its sites. A learned potential took the relaxation's first steps, and DFT finished it.", "The formation energy is relative to fcc Pb, bcc Ba, ω-Ti (lower in r²SCAN than its usual form) and O₂ molecules."]}, "run_times": {"this_property": ["r²SCAN single point, 6 runs (5 atoms): from 4 s (588 k-points) to 11 s (200 k-points, spin-polarised) on 4 vCPUs (Intel Xeon), summing to 50 s.", "r²SCAN relaxation, 6 runs (5 atoms): from 7 s (5×5×5 k-mesh, 5 steps) to 52 s (128 k-points, 17 steps) on 4 vCPUs, summing to 1.9 min.", "r²SCAN relaxation (105 atoms, 2×2×2 k-mesh, 8 steps): 14 min on 16 vCPUs (Intel Xeon).", "r²SCAN single point with band energies, 8 runs (5 atoms): from 2 s (128 k-points, bands at 6 k-points) to 6 s (21 k-points, bands at 4 k-points) on 4 vCPUs, summing to 32 s.", "r²SCAN single point with band energies (105 atoms, 1 k-point, bands at 4 k-points): 3.2 min on 16 vCPUs (Intel Xeon).", "The learned potential PET-MAD, first guess at the structure, which DFT may not use (5 atoms): 8 s on 4 vCPUs (AMD EPYC).", "The learned potential PET-MAD, relaxations of the shaken end members, with the choice of their supercell (105 atoms): 1.8 min on 4 vCPUs (Intel Xeon).", "HSE06 single point with band energies, 4 runs (5 atoms, bands at 4 k-points): from 20 s (21 k-points) to 38 s (180 k-points) on 16 vCPUs, summing to 1.7 min.", "icet and the learned potential PET-MAD, search for a special quasirandom structure, and its relaxation to start DFT from (105 atoms): 32 s on 4 vCPUs (Intel Xeon).", "r²SCAN+SOC single point with band energies, 2 runs (5 atoms, 21 k-points, bands at 4 k-points): 18 to 19 s each on 4 vCPUs (Intel Xeon).", "HSE06 single point with unfolded bands (105 atoms, 1 k-point, bands at 3 k-points): 35 min on 16 vCPUs (Intel Xeon).", "Together these used 15 vCPU-hours.", "Its runs, timed or not, include those on its pure end members."]}}